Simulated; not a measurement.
{"fragment": "Ti(N(CH3)2)Cp", "formula": "TiC7H11N", "abbreviations": {"Cp": "cyclopentadienyl, C5H5"}, "face": "Al₃Ti(110)", "about": "Part of a network of reactions for the thermal atomic layer deposition of Al3Ti on itself. The slab was cut from the crystal at rev-vdW-DF2's lattice (a = 3.833, c = 8.610 Å), and is 8.1 Å thick, with its lowest 57% of atoms held and Al outermost. In rev-vdW-DF2 it had the lowest surface energy of 23 endings of 9 low-index faces that aren't polar, each in its smallest cell, at chemical potentials midway between those of the film's equilibria with its two neighbouring solids. In rev-vdW-DF2's tests of this slab with Cl, CO and an adatom, a finer k-mesh than the energies' moved an energy of adsorption by up to 0.03 eV (1.9%), a wider cell (where the site was the same) by 0.007 eV (0.5%), and more held layers by 0.07 eV (4.5%), where the percentages are of those energies' mean size.", "method": "Plane-wave PAW DFT. rev-vdW-DF2 made the structures and vibrations, from starts that learned potentials proposed, and r²SCAN+rVV10, optB88-vdW and RPBE are single points on those structures. optB88-vdW is close kin to rev-vdW-DF2, so their agreement shows little, and RPBE has no dispersion, so it binds large fragments too weakly. A star marks what is adsorbed. Each fragment is alone in its cell on a clean face, where a film that grows is crowded and rough. Energies are electronic, with no zero-point energy unless they say so. The slab is Al66Ti18, with its lowest 48 atoms held, in a cell of 1.40 nm² by 25 Å, with a dipole correction. Its k-mesh is 2×2 shifted for structures and 3×3 shifted for energies, which are extrapolated from a Gaussian smearing of 0.2 eV. Each energy had a search for lower electronic states. rev-vdW-DF2's also tested for a magnet, and the other methods have spin only where it found one. Free molecules and solids were relaxed in rev-vdW-DF2 too, in cells and meshes of their own, and each method has one cutoff for them and the slab. Atoms count as bonded within 1.22 times the sum of their covalent radii plus 0.1 Å, and hollows of different stacking aren't told apart. Wavenumbers are with the slab held still, so by the reduced mass the stretch of a bond to one of its atoms is too low, by up to about half where that atom is much the lighter.", "search": "The learned potential PET-MAD relaxed 112 starts, which were made by docking it at random sites. It then tried 96 changes to the lowest. Another learned potential relaxed 144 more starts. DFT relaxed 4 of the proposed structures.", "known_errors": ["Against 9 binding energies of H, O and small molecules on Ru, Rh and Ir, derived from measurements, the mean absolute error was 0.33 eV (29% of the mean size) in rev-vdW-DF2, 0.49 (43%) in r²SCAN+rVV10, 0.33 (29%) in optB88-vdW and 0.29 (25%) in RPBE. In rev-vdW-DF2, all of them were too strong. RPBE's error is mostly that of NH₃ and two alkanes, which it binds too weakly or not at all. In rev-vdW-DF2, 7 differences between them of over 0.2 eV (0.61 on average) were 25% off, and 100% had the right sign. So rev-vdW-DF2 missed our pass mark (0.2 eV and 25%, with differences under 50% off and 85% right in sign). Trends between faces are barely tested. No measured case had a halogen, a precursor or a large ligand, or was on Mo or a compound.", "In all 26 whole reactions that were checked against tabulated enthalpies (of metal halides, carbonyls and RuO₄), all four methods put the way from the gaseous precursor to the film too far uphill, by a mean 1.6 to 1.9 eV a molecule (47% to 57% of the mean size). Their spread doesn't show this error, and how it's shared among the steps is unknown.", "A random 75 early fragments were searched again, about three times as hard and from another seed. In rev-vdW-DF2 that found a state over 0.1 eV lower (3% of a mean formation energy) in 6 of them, by at most 0.8 eV. The larger ones among them had had about 50 to 65 starts on PET-MAD, where later ones have 112."], "first_starts_that_became_something_else_on_PET-MAD": {"TiH2(cyclo[CCCHCHCH])(N(CH3)2)*": 1, "TiH(cyclo[CCHCHCHCH])(N(CH3)2)*": 1}, "formation_energy_eV": {"reaction": "Ti(solid) + 7 CH4(g) + NH3(g) → Ti(N(CH3)2)(Cp)* + 10 H2(g)", "rev-vdW-DF2": 4.75, "r²SCAN+rVV10": 5.49, "optB88-vdW": 4.62, "RPBE": 7.12, "range": "2.50 eV, 45% of their mean size (0.87 eV without RPBE)", "signs": "agree"}, "in_rev-vdW-DF2": {"bonded": "Ti to 4 Al and 1 Ti; N to 1 Al", "bonds_to_the_slab_Å": {"Ti1–Ti(s)": [2.82], "Ti1–Al(s)": [2.84, 2.85, 2.98, 3.01], "N6–Al(s)": [1.98]}, "own_bonds_Å": {"Ti1–N6": 2.16, "C2–N6": 1.47, "N6–C7": 1.47, "Ti1–C11": 2.44, "Ti1–C13": 2.39, "C11–C13": 1.43, "Ti1–C15": 2.35, "C13–C15": 1.42, "Ti1–C17": 2.37, "C15–C17": 1.43, "Ti1–C19": 2.43, "C11–C19": 1.42, "C17–C19": 1.41}, "bader_charge_e": -0.15, "bader_charges_e": {"Ti1": 1.18, "C2": 0.28, "N6": -1.34, "C7": 0.3, "C11": -0.22, "C13": -0.15, "C15": -0.13, "C17": -0.15, "C19": -0.14}, "work_function_eV": {"clean": 4.3, "with_it": 3.7}, "d_band_centre_of_the_bonded_atoms_when_clean_eV": 1.23, "largest_move_of_a_slab_atom_Å": 0.13, "poses_and_their_eV_above_it_on_the_structures_mesh": [["Ti to 4 Al and 1 Ti; N to 1 Al", 0.0], ["Ti to 5 Al; N to 1 Al", 0.14]], "structure_Å": "Ti1 0.00 0.00 1.52; C2 2.63 -0.95 2.60; H3 3.48 -1.66 2.55; H4 2.49 -0.67 3.66; H5 2.92 -0.05 2.03; N6 1.41 -1.55 2.04; C7 1.04 -2.72 2.85; H8 1.86 -3.47 2.85; H9 0.14 -3.21 2.45; H10 0.85 -2.44 3.90; C11 -1.31 1.71 2.66; H12 -1.63 2.70 2.31; C13 -0.13 1.46 3.41; H14 0.65 2.18 3.64; C15 -0.20 0.11 3.86; H16 0.54 -0.38 4.48; C17 -1.40 -0.47 3.37; H18 -1.75 -1.49 3.54; C19 -2.09 0.52 2.64; H20 -3.05 0.39 2.13; Ti(s) 0.04 0.09 -1.31; Al(s) 1.42 2.20 0.11; Al(s) -1.34 -2.05 0.06; Al(s) -1.30 2.21 -0.06; Al(s) 1.45 -2.02 0.12"}, "run_times": ["a search for a fragment's poses with the learned potential PET-MAD (104 atoms): 860 s on 16 vCPUs (AMD EPYC).", "relaxations with a learned potential, and not DFT (104 atoms): 22 s on one shared H100.", "rev-vdW-DF2 relaxation of a slab, 5 runs (84 to 104 atoms): 22 to 369 s each on 16 vCPUs (AMD EPYC).", "rev-vdW-DF2 single point on a slab, with a search for lower electronic states, 3 runs (84 to 104 atoms): 16 to 297 s each on 16 vCPUs (AMD EPYC).", "r²SCAN+rVV10 single point on a slab, with a search for lower electronic states, 2 runs (84 to 104 atoms): 87 to 94 s each on 16 vCPUs (AMD EPYC).", "optB88-vdW single point on a slab, with a search for lower electronic states, 2 runs (84 to 104 atoms): 23 to 106 s each on 16 vCPUs (AMD EPYC, Intel Xeon).", "RPBE single point on a slab, with a search for lower electronic states, 2 runs (84 to 104 atoms): 21 to 103 s each on 16 vCPUs (AMD EPYC, Intel Xeon).", "rev-vdW-DF2 force constants of an adsorbate by finite differences in the DFT code, 4 runs (104 atoms): 327 to 1,173 s each on 16 vCPUs (AMD EPYC, Intel Xeon)."]}